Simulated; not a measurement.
{"formula": "Sc2RhIr", "space_group": "P4/mmm", "property": "Mössbauer parameters", "of": {"nucleus": "193Ir"}, "method": {"name": "r²SCAN", "program": "dft", "known_error": "These runs use's own PAW data, which differ from the ground state's."}, "notes": ["Spin–orbit coupling is left out, which can move the gradients at and beside Ir. In our tests it moved some heavy elements' by next to nothing, and Bi's in Bi₂Se₃ by over half."], "caution": "Some of these results are doubtful; see the notes after them.", "values": {"sites": {"Ir": {"isomer_shift_mm_per_s": 1.29, "quadrupole_splitting_mm_per_s": 0.05}}}, "structure": {"cell": {"a": 4.543, "c": 3.208}, "sites": [["Sc", "2e", 0, 0.5, 0.5], ["Rh", "1a", 0, 0, 0], ["Ir", "1c", 0.5, 0.5, 0]], "relaxed_in": "r²SCAN", "starting_structure": "a calculated one from the Open Quantum Materials Database"}, "ground_state": {"method": "r²SCAN", "program": "dft", "energy_above_hull_meV_per_atom": 7, "magnetic_order": "none"}, "notes_on_the_results": {"notes": ["The parameters are for atoms at rest. Velocities are for the γ ray of 73 keV. The splitting has the sign of eQVzz, for the ground level's tabulated quadrupole moment Q of +751 mb (Stone, IAEA, INDC(NDS)-0833, 2021).", "At Ir, a coarser mesh of k-points changes the quadrupole splitting by 0.02 mm/s.", "So its gradient, in 10²¹ V/m², isn't given as a value: Vzz = +0.34 along c and η = 0.", "By Löwdin's projections in the DFT code, Ir's d orbitals hold 8.14 electrons, and dxy + dx²−y² − (dxz + dyz)/2 − dz² is +0.04, with z along the axis of Vzz. These counts move charge from anions to cations, so they compare only between sites with like neighbours, and to about 0.03 electron. A positive imbalance makes Vzz more positive, but uneven p orbitals, which aren't counted, often outweigh it.", "The isomer shift is against Ir metal, from the density at the nucleus by a straight line that is fitted to the measured shifts of 7 sites. So few sites make the known error itself unsure, and five of them are complex ions, which we calculated in salts of our own choice.", "The remaining notes are on the crystal's structure and ground state.", "The crystal lies 7 meV per atom above another structure of this formula, one from the Materials Project in space group Fm-3m."]}, "run_times": {"this_property": ["r²SCAN single point with electric field gradients (4 atoms, 14,904 k-points): 70 s on 4 vCPUs (Intel Xeon).", "r²SCAN single point with electric field gradients on a coarser k-mesh as a check (4 atoms, 5,746 k-points): 18 s on 4 vCPUs (Intel Xeon).", "r²SCAN single point (4 atoms, 3,146 k-points): 20 s on 4 vCPUs (AMD EPYC).", "Together these used 7.2 vCPU-minutes."]}}